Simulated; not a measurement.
{"step": "SiH3N(CH3)2* → N(CH3)2* + SiH3*", "covered_by": "PF3*, 3 in the cell, or 2.6 a nm²", "face": "NiSi(111)", "about": "Part of a network of reactions for the thermal atomic layer deposition of NiSi on itself. The slab was cut from the crystal at rev-vdW-DF2's lattice (a = 5.156, b = 3.364, c = 5.600 Å), and is 8.2 Å thick, with its lowest 57% of atoms held and Ni and Si outermost. In rev-vdW-DF2 it had the lowest surface energy, by only 1 to 3%, of 39 endings of 9 low-index faces that aren't polar, each in its smallest cell, at chemical potentials midway between those of the film's equilibria with its two neighbouring solids. In rev-vdW-DF2's tests of this slab with Cl, CO and an adatom, a finer k-mesh than the energies' moved an energy of adsorption by up to 0.01 eV (0.8%), a wider cell (where the site was the same) by 0.009 eV (0.7%), and more held layers by 0.03 eV (2.3%), where the percentages are of those energies' mean size.", "method": "Plane-wave PAW DFT in our DFT code. rev-vdW-DF2 made the structures and vibrations, from starts that learned potentials proposed, and r²SCAN+rVV10, optB88-vdW and RPBE are single points on those structures. optB88-vdW is close kin to rev-vdW-DF2, so their agreement shows little. RPBE has no dispersion, so it binds large fragments too weakly, to the slab and to each other. A star marks what is adsorbed. Energies are electronic, with no zero-point energy unless they say so. PET-MAD ran with D3 dispersion. The slab is Ni42Si48, with its lowest 51 atoms held, in a cell of 1.16 nm² by 25 Å, with a dipole correction. Its k-mesh is 2×2 shifted for structures and 3×3 shifted for energies, which are extrapolated from a Gaussian smearing of 0.2 eV. Each energy had a search for lower electronic states. rev-vdW-DF2's also tested for a magnet, and the other methods have spin only where it found one. In a bond or a structure the slab's atoms are marked (s) and the layer's (l), and z is from the slab's highest atom under the layer alone. Atoms count as bonded within 1.22 times the sum of their covalent radii plus 0.1 Å, and hollows of different stacking aren't told apart. Wavenumbers are with the slab held still, so by the reduced mass the stretch of a bond to one of its atoms is too low, by up to about half where that atom is much the lighter. The layer is held still too, so the stretch of a heavy atom's bond to one of its light atoms can be several times too low. The layer's copies are spectators, and whatever the equation names is added to them. Every structure has that same count, which stay whole on the slab but are arranged anew, and its energy is taken against the layer alone, as its own search arranged it, which needn't be the lowest way. What is added can squeeze the spectators into the rest of a small cell, which can cost more than on a wide face at this coverage. Only a metal atom that is added, bare or in a complex, may bond to spectators, and not if one of its ligands is their like. Any other bond to one counts as another species, and so as another step. Whether such a layer would form, or last at a process's temperature, isn't tested here. Each reactant and product is at its lowest found, in a cell of its own with the whole layer. But SiH3N(CH3)2* was sought by landing the free molecule, so a lower form may lie behind a barrier. A path may pass through such a form, and the values still count from the given one.", "the_layer_alone_in_rev-vdW-DF2": {"copies_by_their_bonds": {"P to 1 Ni": 3}}, "search": "The learned potential PET-MAD began 18 scans and 40 guesses with the bonds half made, tried tops in 64 further arrangements of the spectators, and refined the lowest. DFT tried 3 of its lowest paths, and a lower one may exist. Moves between sites, of the spectators too, are taken to be faster than the step.", "known_errors": ["Against 15 barriers of small molecules on Ru, Rh, Ir and NiAl, derived from measurements (three are those of functionals that match molecular beams, one of them RPBE), the mean absolute error was 0.41 eV (46% of the mean size) in rev-vdW-DF2, 0.50 (55%) in r²SCAN+rVV10, 0.35 (39%) in optB88-vdW and 0.16 (18%) in RPBE. On average rev-vdW-DF2 put the 7 from the gas 0.56 eV (77%) too low, the 5 splittings on the surface 0.29 eV (31%) too low and the 3 recombinations 0.28 eV (22%) too high. In rev-vdW-DF2, 29 differences between them of over 0.2 eV (0.87 on average) were 58% off, and 86% had the right sign. So rev-vdW-DF2 missed our pass mark (0.2 eV and 25%, with differences under 50% off and 85% right in sign). RPBE met it. Trends between faces are barely tested. No measured case had a halogen, a precursor or a large ligand, or was on Mo or a silicide.", "That check is of clean faces. Among spectators only two values were checked, water's binding among O on Ru and CO's barrier to burning among O on Rh (with 0.44 of a layer, against the measured 0.5), and the mean absolute error was 0.18 eV (20% of the mean size) in rev-vdW-DF2, 0.33 (37%) in r²SCAN+rVV10, 0.18 (21%) in optB88-vdW and 0.27 (30%) in RPBE. These are too few for a pass.", "A lower arrangement may exist. A fragment that is no step's reactant has seldom had such a start.", "Of 161 random states and tops on covered faces, a search twice as long from another seed found one lower by over 0.1 eV for 29 (18%), by 1.12 eV at most, and only a higher one for 25. It found one for 1 of the 2 that had none.", "In 14 random cases with no spin in the narrower cells, VASP's r²SCAN+rVV10 gave the saddles' heights over their two ends within 0.008 eV of this program's on average (1.0% of their mean size), and 0.04 eV at worst."], "outcome": "The top is a saddle that was converged on DFT's forces, with a negative curvature along its mode. DFT relaxations from its two sides gave the structures before and after it. Those could stop at 0.05 eV/Å, so either may be a shelf and no true minimum.", "top_above_the_reactants_eV": {"covered": {"rev-vdW-DF2": 0.27, "r²SCAN+rVV10": 0.27, "optB88-vdW": 0.19, "RPBE": 0.09, "range": "0.18 eV, 88% of their mean size (0.08 eV without RPBE)"}, "clean": {"r²SCAN+rVV10": -0.22, "optB88-vdW": -0.04, "RPBE": -0.11}}, "top_above_the_free_molecule_eV": {"covered": {"rev-vdW-DF2": -0.92, "r²SCAN+rVV10": -1.15, "optB88-vdW": -1.0, "RPBE": 0.49, "range": "1.64 eV, 184% of their mean size (0.23 eV without RPBE)", "signs": "differ, but only by RPBE's"}, "clean": {"rev-vdW-DF2": -1.34, "r²SCAN+rVV10": -1.62, "optB88-vdW": -1.28, "RPBE": -0.19}}, "rise_of_the_top_from_the_clean_face_eV": {"rev-vdW-DF2": 0.42, "r²SCAN+rVV10": 0.47, "optB88-vdW": 0.27, "RPBE": 0.69, "range": "0.42 eV, 91% of their mean size (0.20 eV without RPBE)", "signs": "agree"}, "entrance": "PET-MAD pressed the molecule through the layer onto the slab and lifted it off in several ways, and DFT relaxed only the highest point of the lowest one or two, with the height of its centre held and springs that keep its bonds from stretching far, which can raise it. A point whose layer then moved by over 0.8 Å is passed over, so the easiest way in may be lower. It lay 4.6 Å from the slab, and at -0.15 eV against the free molecule in rev-vdW-DF2. So no clear barrier over the gas was seen, but the potential may hide one further in. The layer moved by up to 0.3 Å in that relaxation, so a point further in may lie higher.", "rates": {"about": "By transition-state theory, at kT/h over the highest in free energy of the top and the two sides, with no tunnelling, diffusion or count of equivalent paths. Where two fragments meet, a constant is per site, and is to be multiplied by both coverages. The adsorbate's atoms vibrate harmonically on a rigid slab, with imaginary modes and those under 50 cm⁻¹ raised to that, which understates the entropy of what is loosely bound. They leave out the layer's own vibrations and the entropy of its arrangements. The products apart have no energy here, so no rise to them is counted.", "°C": [200, 300, 400], "forward": {"rev-vdW-DF2_zero_point_change_to_the_top_eV": -0.05, "rev-vdW-DF2_prefactor_over_the_top_at_300_°C_per_s": "8.1e+12", "log10_rate_constant_per_s": {"rev-vdW-DF2": [10.5, 11.0, 11.3], "r²SCAN+rVV10": [10.5, 10.9, 11.2], "optB88-vdW": [11.4, 11.7, 11.9], "RPBE": [12.4, 12.6, 12.6], "range": [1.9, 1.7, 1.4], "range_without_RPBE": [0.9, 0.8, 0.7]}}, "from_the_gas": {"about": "Of an ideal gas that is trapped at every collision, and then either leaves or takes this step, on 15 sites a nm². It assumes a free way to where the path begins, which may be a ready hole in the layer, so the real chance may be orders of magnitude lower.", "collisions_per_site_and_s_at_10_Pa": [9300.0, 8500.0, 7800.0], "log10_chance_per_collision_if_the_way_in_is_free": {"rev-vdW-DF2": [0.0, 0.0, -0.1], "r²SCAN+rVV10": [0.0, 0.0, 0.0], "optB88-vdW": [0.0, 0.0, 0.0], "RPBE": [-11.5, -10.5, -9.7], "range": [11.5, 10.5, 9.7], "range_without_RPBE": [0.0, 0.0, 0.1]}}}, "in_rev-vdW-DF2": {"apart": {"SiH3N(CH3)2*": "N to 1 Si; Si to 1 Ni and 1 Si; H to 1 Ni", "SiH3*": "Si to 1 Si"}, "along_the_path": {"before": {"eV_against_the_top_on_the_structures_mesh": -0.07, "parting_N5–Si10_Å": 2.09, "bonded": "N to 1 Si; Si to 1 Ni and 1 Si; H to 1 Ni"}, "top": {"eV_against_the_top_on_the_structures_mesh": 0.0, "parting_N5–Si10_Å": 2.83, "bonded": "N to 1 Si; Si to 1 Ni and 1 Si; H to 1 Ni"}, "after": {"eV_against_the_top_on_the_structures_mesh": 0.0, "parting_N5–Si10_Å": 3.0, "bonded": "N to 1 Si; Si to 1 Ni and 1 Si; H to 1 Ni"}}, "at_the_top": {"bonds_to_the_slab_Å": {"N5–Si(s)": [1.78], "Si10–Si(s)": [2.36], "Si10–Ni(s)": [2.4], "H11–Ni(s)": [1.63]}, "own_bonds_Å": {"C1–N5": 1.47, "N5–C6": 1.47, "Si10–H11": 1.67, "Si10–H12": 1.5, "Si10–H13": 1.49}, "bader_charge_e": -0.69, "bader_charges_e": {"C1": 0.31, "N5": -1.4, "C6": 0.32, "Si10": 1.76}, "work_function_eV": {"the_layer_alone": 5.04, "with_it": 4.65}, "wavenumbers_cm-1": "38 95 110 136 168 195 215 277 286 295 328 436 502 524 612 795 888 921 1028 1073 1117 1122 1218 1275 1386 1410 1411 1426 1435 1440 1454 2097 2138 2893 2904 2952 2963 2991 2992", "to_the_nearest_spectators_Å": ["H8–F(l) 2.51", "H11–P(l) 2.88", "Si10–F(l) 3.80"], "structure_Å": "C1 0.00 0.00 2.64; H2 1.05 -0.20 2.92; H3 -0.38 -0.88 2.09; H4 -0.60 0.12 3.56; N5 -0.12 1.21 1.82; C6 0.29 2.38 2.60; H7 -0.30 2.43 3.53; H8 1.36 2.33 2.87; H9 0.11 3.31 2.04; Si10 -2.91 1.61 1.63; H11 -4.48 2.17 1.50; H12 -3.20 0.78 2.85; H13 -2.22 2.86 2.03; Si(s) 0.29 1.19 0.09; Si(s) -2.86 0.16 -0.24; Ni(s) -4.44 2.20 -0.13; F(l) 2.98 4.25 2.88; P(l) -5.39 4.82 2.14; F(l) -6.07 -0.08 2.90"}}, "notes": ["SiH3N(CH3)2* is bound differently on the clean face (N to 1 Si), so the two faces' values are of unlike states.", "Where a top lies below the reactants or the products, the barrier is only the rise to the higher of those.", "In RPBE the reactant lies above the free molecule at this structure, so barriers and rates from that state mean little there."], "doubts": ["Some of these results are doubtful; see the notes after them."], "notes_on_the_results": {"doubts": ["In rev-vdW-DF2 1 of 6 starts of SiH3N(CH3)2* didn't stay as they were. The lowest of those bonded to a spectator, or changed or pushed off one, 0.47 eV below the given state, which may be short-lived.", "In rev-vdW-DF2 1 of 5 starts of SiH3N(CH3)2* on the clean face didn't stay as they were. The lowest of those became SiH2N(CH3)2* + H*, 0.48 eV below the given state, which may be short-lived.", "On PET-MAD 13 of 112 starts of SiH3N(CH3)2* on the clean face broke up, so it may split as it lands. Its state is only the lowest that stayed whole.", "On a rigid slab the saddle has no imaginary mode, so its lowest one is left out of the rates."]}, "run_times": ["a search for a fragment's layers with the learned potential PET-MAD (126 atoms): 3,081 s on 16 vCPUs (AMD EPYC).", "anneals by molecular dynamics, and relaxations with a learned potential, and not DFT (102 atoms): 28 s on one shared H100.", "relaxations with a learned potential, and not DFT (102 atoms): 2 s on one shared H100.", "rev-vdW-DF2 relaxation of a slab in our DFT code, 5 runs (102 atoms): 90 to 158 s each on 16 vCPUs (AMD EPYC).", "rev-vdW-DF2 single point on a slab in our DFT code, with a search for lower electronic states, 3 runs (102 to 115 atoms): 101 to 611 s each on 16 vCPUs (AMD EPYC, Intel Xeon).", "a search for a fragment's poses with the learned potential PET-MAD (103 atoms): 1,214 s on 16 vCPUs (AMD EPYC).", "a search for a step's saddles with the learned potential PET-MAD, 2 runs (103 to 115 atoms): 2,609 to 3,906 s each on 16 vCPUs (AMD EPYC, Intel Xeon).", "a search for a fragment's poses among spectators with the learned potential PET-MAD (115 atoms): 1,708 s on 16 vCPUs (AMD EPYC).", "rev-vdW-DF2 search for a saddle and its ends in our DFT code, with the learned potential PET-MAD choosing the steps (115 atoms): 1,341 s on 16 vCPUs (Intel Xeon).", "r²SCAN+rVV10 single point on a slab in our DFT code, with a search for lower electronic states, 2 runs (102 to 115 atoms): 225 to 254 s each on 16 vCPUs (AMD EPYC, Intel Xeon).", "optB88-vdW single point on a slab in our DFT code, with a search for lower electronic states, 2 runs (102 to 115 atoms): 63 to 139 s each on 16 vCPUs (AMD EPYC, Intel Xeon).", "RPBE single point on a slab in our DFT code, with a search for lower electronic states, 2 runs (102 to 115 atoms): 51 to 69 s each on 16 vCPUs (AMD EPYC).", "rev-vdW-DF2 force constants of an adsorbate by finite differences in our DFT code, 3 runs (115 atoms): 733 to 853 s each on 16 vCPUs (Intel Xeon)."]}